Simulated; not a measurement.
{"formula": "Zr2Pt9Zn", "space_group": "P4/mmm", "property": "plasma frequency and Fermi velocity", "method": {"name": "r²SCAN", "program": "The DFT code and BoltzTraP2 26.3.1", "known_error": "In our tests on 28 metals, its plasma frequencies missed the measured ones by 13% in the median and were mostly too high, most of all in the magnets Fe and FeSn, at 1.7 and 2.6 times the measured."}, "notes": ["BoltzTraP2 interpolated the bands from 702 irreducible k-points. The sums over the Fermi surface are at 300 K, without spin–orbit coupling. The plasma frequency is Drude's, unscreened. All electrons are taken to have one mean free path λ, which isn't calculated. Correlations that make electrons heavier are left out."], "values": {"plasma_frequency_eV": 3.47, "rms_fermi_velocity_1e5_m_per_s": 3.7, "resistivity_times_mean_free_path_1e-16_ohm_m2": 17.6, "lowest_plasma_frequency_eV": 3.26, "highest_plasma_frequency_eV": 3.56, "resistivity_times_mean_free_path_along_best_axis_1e-16_ohm_m2": 16.3, "resistivity_times_mean_free_path_along_worst_axis_1e-16_ohm_m2": 21.1}, "structure": {"cell": {"a": 3.992, "c": 11.869}, "sites": [["Zr", "2g", 0, 0, 0.3258], ["Pt", "1c", 0.5, 0.5, 0], ["Pt", "2e", 0, 0.5, 0.5], ["Pt", "2h", 0.5, 0.5, 0.3308], ["Pt", "4i", 0, 0.5, 0.1615], ["Zn", "1a", 0, 0, 0]], "relaxed_in": "r²SCAN", "starting_structure": "a calculated one from the Alexandria database"}, "ground_state": {"method": "r²SCAN", "program": "dft", "energy_above_hull_meV_per_atom": 0, "magnetic_order": "none"}, "notes_on_the_results": {"notes": ["The plasma frequency is 3.56 eV in the ab plane and 3.26 along c, with a root mean square of 3.47. On their own k-mesh, these sums have 0.53 states per eV and atom at the Fermi level.", "The resistivity times λ is 16.3 × 10⁻¹⁶ Ω m² in the ab plane and 21.1 along c, with a harmonic mean of 17.6."]}, "run_times": {"this_property": ["r²SCAN single point with band energies (12 atoms, 256 k-points, bands at 50 k-points): 24 s on 4 vCPUs (AMD EPYC).", "r²SCAN single point with band energies, 6 runs (12 atoms, 256 k-points): from 9 s (bands at 126 k-points) to 26 s (bands at 320 k-points) on 16 vCPUs (AMD EPYC), summing to 2.0 min.", "BoltzTraP2, band interpolation and Boltzmann transport, 4 runs (12 atoms, 10 bands): from 4 s (50 irreducible k-points) to 10 s (702 irreducible k-points) on 4 vCPUs (AMD EPYC), summing to 23 s.", "Together these used 36 vCPU-minutes."]}}